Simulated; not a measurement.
{"formula": "AuSb(PO4)2", "space_group": "C2/m", "property": "band gap under pressure", "method": {"name": "r²SCAN, from cells of slightly less and more volume with the shape and atoms relaxed, at 0 K", "program": "dft", "known_error": "In our tests of r²SCAN on nine mostly stiff crystals without moments, the gap's dE/d ln V was on average 1.0 eV from the measured one and its dE/dP 7 meV per GPa, though a soft crystal's error per GPa can be many times that."}, "notes": ["The slopes leave out spin–orbit coupling, which can change them.", "The remaining notes are on the crystal's structure and ground state.", "In our tests on compounds of Rh, Ir, Pd, Pt or Au with oxygen or a halogen, the gap in r²SCAN was typically 30 to 50% narrower than HSE06's, which may itself be too wide.", "With spin–orbit coupling a gap in r²SCAN is usually too narrow, so it needn't be nearer the real one than the gap without."], "caution": "Some of these results are doubtful; see the notes after them.", "structure": {"cell": {"a": 8.319, "b": 5.212, "c": 8.458, "beta": 100.99}, "sites": [["Au", "2a", 0, 0, 0], ["Sb", "2c", 0, 0, 0.5], ["P", "4i", 0.3169, 0, 0.3076], ["O", "4i", 0.2174, 0, 0.4446], ["O", "4i", 0.2245, 0, 0.1393], ["O", "8j", 0.0688, 0.2614, 0.6654]], "relaxed_in": "r²SCAN", "starting_structure": "a calculated one from the Alexandria database"}, "values": {"gap_slope_with_pressure_meV_per_GPa": -70.4, "gap_slope_with_log_volume_eV": 1.68, "least_direct_gap_slope_with_log_volume_eV": 0.02, "hydrostatic_bulk_modulus_GPa": 23.9}, "ground_state": {"method": "r²SCAN", "program": "dft", "energy_above_hull_meV_per_atom": 30, "band_gap_eV": 1.98, "band_gap_with_spin_orbit_eV": 1.69, "magnetic_order": "none"}, "notes_on_the_results": {"notes": ["With 2% less and more volume (steps of 0.02 in ln V), and the shape and atoms relaxed, the pressure changes by +0.53 and −0.43 GPa, which is a bulk modulus of 23.9 GPa. Each 1% of volume changes a by 0.22%, b by 0.03% and c by 0.85%, and the angles too.", "The r²SCAN gap changes by −38 meV when squeezed and by +29 meV when stretched, so dE/d ln V is 1.68 eV and dE/dP is −70.4 meV per GPa.", "The least direct gap changes by −1 meV when squeezed and by 0 meV when stretched, so its dE/d ln V is 0.02 eV and its dE/dP is −1.0 meV per GPa.", "A small strain leads to a lower energy, so the structure may be unstable, and these results are for it with its symmetry kept.", "A slope of under 1 eV in the volume is within the method's error, so even its sign is unsure."]}, "run_times": {"this_property": ["r²SCAN relaxation in a fixed cell, 9 runs (12 atoms, 240 k-points): from 13 s (1 step) to 23 s (6 steps) on 16 vCPUs (AMD EPYC), summing to 2.5 min.", "r²SCAN single point with band energies, 3 runs (12 atoms, 63 k-points, bands at 55 k-points): 11 to 17 s each on 4 vCPUs (AMD EPYC), summing to 45 s.", "Together these used 43 vCPU-minutes."]}}